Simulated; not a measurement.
{"formula": "GeO2", "crystal": "rutile GeO2", "space_group": "P4_2/mnm", "property": "how much a point defect lowers the lattice thermal conductivity", "of": {"defect": "Si on Ge's site", "site": "2a (0, 0, 0)", "charge": 0, "unpaired_electrons": 0, "guest's_distance_from_that_site_in_r²SCAN_Å": 0.0, "masses_amu": {"Si": 28.1, "Ge": 72.6}, "1e20_per_cm3_as_percent_of_the_atoms": 0.094}, "series": ["Defects on Ge's site in rutile GeO2, at a charge of 0, as scatterers of heat", "Si on Ge's site in rutile GeO2, at each charge, as a scatterer of heat", "Si on Ge's site in different crystals, at a charge of 0, as a scatterer of heat"], "method": {"programs": "VASP 6.6.1 for the forces, phono3py 4.13 for three-phonon scattering and the Boltzmann equation, FourPhonon 1.3 for four-phonon scattering, and our own scripts for the sum over the three lowest branches, isotope scattering (by Tamura's formula), relaxations, force constants and T-matrix", "steps": ["The defect's spin and starting structure were taken from a separate search of ours in VASP, among several structures. By that search's energies in r²SCAN, set against HSE06's band edges, this is its stable charge for Fermi levels from 0.22 to 3.76 eV above the valence-band top, in a gap of 3.76 eV.", "It was relaxed in r²SCAN in supercells of 72 and 192 sites, and from r²SCAN's structure in HSE06 and in PBEsol in 72, each at that method's own lattice constants. Its distances and stretching constants are given for the large supercell in r²SCAN, and for the small one in the other two.", "In each of those, force constants were calculated for the guest and its first neighbours, and for any far-moved or spin-bearing atoms and their neighbours, by moves of ±0.02 Å, with symmetry used for equivalent atoms. In r²SCAN's small supercell that was done for the nearest 9 atoms, out to about the second neighbours, and every method takes the outer ones' part from there. HSE06 and PBEsol take the change from the small supercell to the large one from r²SCAN. Further out, to about 8 Å, the change in the force constants comes from the defect's strain and the pure crystal's third-order constants.", "Each phonon's rate of scattering is the T-matrix's, which holds to all orders for one defect in an endless crystal (after Mingo and others, 2010). It's averaged over the defect's orientations, multiplied by the concentration, and added to the phonon's other rates. A rate that is given for a frequency is a weighted mean over the phonons within about 12% of it, each scaled to it as the fourth power (or within about 20% and as the square, for the pure crystal's). So near a sharp resonance it can be far from the rate at that very frequency. Mass and bonds interfere, so their separate parts don't add up to the whole. A resonance here is a frequency at which one scattering channel's phase shift rises through an odd multiple of π/2, where that channel scatters as strongly as it can. It may be sharp or very broad, and is counted only if the shift goes on by at least 0.1π before it falls back. The shifts are found with the crystal's spectrum smoothed over about 0.2% of its highest frequency, so a resonance that needs a sharper feature of that spectrum, such as a flat band's edge, isn't counted. In 200 tests on coarser grids of frequencies and wavevectors, 96% gave the same result within 3%. In the others the lowest resonance moved by up to 60%, or was found on only one grid.", "The pure crystal was relaxed in each method, at 0 K and with no thermal expansion. HSE06's was relaxed in r²SCAN with the hybrid's change in the forces and stress added, as found in a supercell of 72 atoms.", "Its harmonic force constants come from moving each atom by ±0.02 Å, in r²SCAN in a supercell of 192 atoms. HSE06's and PBEsol's are those, plus the method's own difference from r²SCAN in 72 atoms. Each supercell has one k-point, away from Γ, and a cutoff of 420 eV. The host's Ge has its d shell in the PAW core. The dipoles' long-range part has VASP's Born charges in PBEsol, and the electronic permittivity in r²SCAN from our DFT code. It's multiplied by 1.07 in HSE06 and 0.89 in PBEsol, as fitted to their distant force constants.", "Its third- and fourth-order constants were fitted to the forces in small, randomly shaken supercells, in r²SCAN and in PBEsol. HSE06 has no fit of its own. It takes r²SCAN's, with the third order multiplied by 0.98, the ratio of the two methods' cubic forces in one shaken supercell.", "The conductivity is the lattice's alone, with three-phonon, four-phonon and natural isotope scattering, and is a mean over directions unless one is named. Relaxation times were summed over a mesh of 5,625 wavevectors, except in the three lowest branches, which our own script summed over 6,000 distinct ones that crowd towards Γ. There the three- and four-phonon rates are interpolated, with the three-phonon ones near Γ calculated on meshes two and four times as fine. For longer waves than were calculated, both are taken to fall as the square of the frequency. What the full solution of the Boltzmann equation adds to the relaxation times' result was taken from a mesh of 1,053 wavevectors, and the tunnelling between branches was added."], "known_error": "This method missed our pass mark against measurements at 300 K. For 11 impurities that give few free carriers, r²SCAN's added thermal resistivity is typically off by a factor of 1.6, either way, where the mark was 1.5. The worst three are off by 2.5 to 3, and the conductivity itself typically by 22%. Of 21 pairs of their samples that differ clearly, 15 are in the right order. A twelfth impurity gave no result. No oxide is in that check. The change in the force constants is cut off beyond the nearest atoms, in every method alike. Against r²SCAN's own forces for a frozen sound wave, on ten dopants, that put the bonds' part of the scattering off by about 10% in the middle of the acoustic band, and by a typical factor of 1.5 (2.7 at worst) at the lowest frequencies tested, either way. Against published calculations of 12 defects, r²SCAN's added resistivity is within 40% for nine. For three shallow dopants it's about two to four times smaller than theirs, which we haven't explained."}, "results": {"r²SCAN": {"mean_conductivity_at_300_K_W_per_m_K": {"pure": 53.2, "1e17 per cm³": 53.2, "1e18 per cm³": 53.2, "1e19 per cm³": 52.8, "1e20 per cm³": 49.3, "1e21 per cm³": 34.9}, "defects_per_cm3_that_lower_it_by": {"a tenth": 1.5e+20, "half": "over 1e21"}, "with_1e20_defects_per_cm3": {"fall_at_300_K_percent": 7.4, "added_thermal_resistivity_at_300_K_m_K_per_kW": 1.5, "conductivity_at_300_K_with_part_of_the_scattering_W_per_m_K": {"the change of mass alone": 50.0, "the change of the bonds alone": 51.4}, "other_conductivities_W_per_m_K": {"across c, at 300 K": {"pure": 44.8, "with_defects": 42.1}, "along c, at 300 K": {"pure": 69.9, "with_defects": 63.7}, "at 200 K": {"pure": 94.8, "with_defects": 83.8}, "at 400 K": {"pure": 36.8, "with_defects": 34.9}, "at 600 K": {"pure": 22.9, "with_defects": 22.1}, "with boundaries that limit free paths to 20 nm, at 300 K": {"pure": 15.3, "with_defects": 14.3}, "with boundaries that limit free paths to 100 nm, at 300 K": {"pure": 28.5, "with_defects": 26.0}, "with boundaries that limit free paths to 1000 nm, at 300 K": {"pure": 43.2, "with_defects": 39.6}}, "below_which_half_of_the_heat_is_carried_by_relaxation_times_at_300_K": {"frequency_THz": {"pure": 4.1}, "free_path_nm": {"pure": 68}}, "mean_scattering_rates_of_phonons_at_300_K_per_ns": {"1.5 THz": {"by_the_defects": 0.094, "by_their_mass_alone": 0.056, "by_their_bonds_alone": 0.035, "in_the_pure_crystal": 12}, "2 THz": {"by_the_defects": 0.27, "by_their_mass_alone": 0.17, "by_their_bonds_alone": 0.085, "in_the_pure_crystal": 22}, "3 THz": {"by_the_defects": 1.2, "by_their_mass_alone": 0.9, "by_their_bonds_alone": 0.32, "in_the_pure_crystal": 47}, "4 THz": {"by_the_defects": 4.7, "by_their_mass_alone": 3.6, "by_their_bonds_alone": 1.2, "in_the_pure_crystal": 77}, "6 THz": {"by_the_defects": 34, "by_their_mass_alone": 27, "by_their_bonds_alone": 18, "in_the_pure_crystal": 200}, "8 THz": {"by_the_defects": 68, "by_their_mass_alone": 52, "by_their_bonds_alone": 22, "in_the_pure_crystal": 260}}}, "lowest_resonance": {"frequency_THz": 6.3}, "the_guest's_neighbours": [{"to": "4 O", "distance_Å": 1.8, "stretching_constant_eV_per_Å2": 5.2}, {"to": "2 O", "distance_Å": 1.85, "stretching_constant_eV_per_Å2": 1.3}], "Ge's_neighbours_in_the_pure_crystal": [{"to": "4 O", "distance_Å": 1.89, "stretching_constant_eV_per_Å2": 8.7}, {"to": "2 O", "distance_Å": 1.91, "stretching_constant_eV_per_Å2": 6.1}], "principal_stiffnesses_against_moving_that_atom_alone_eV_per_Å2": {"Si": [17.7, 24.5, 33.4], "Ge in the pure crystal": [23.8, 25.5, 39.6]}}, "HSE06": {"mean_conductivity_at_300_K_W_per_m_K": {"pure": 51.7, "1e17 per cm³": 51.7, "1e18 per cm³": 51.6, "1e19 per cm³": 51.2, "1e20 per cm³": 47.9, "1e21 per cm³": 34.0}, "defects_per_cm3_that_lower_it_by": {"a tenth": 1.5e+20, "half": "over 1e21"}, "with_1e20_defects_per_cm3": {"fall_at_300_K_percent": 7.2, "added_thermal_resistivity_at_300_K_m_K_per_kW": 1.5, "conductivity_at_300_K_with_part_of_the_scattering_W_per_m_K": {"the change of mass alone": 48.7, "the change of the bonds alone": 50.0}, "other_conductivities_W_per_m_K": {"across c, at 300 K": {"pure": 43.1, "with_defects": 40.6}, "along c, at 300 K": {"pure": 68.7, "with_defects": 62.5}, "at 200 K": {"pure": 91.6, "with_defects": 81.1}, "at 400 K": {"pure": 35.8, "with_defects": 34.0}, "at 600 K": {"pure": 22.4, "with_defects": 21.7}, "with boundaries that limit free paths to 20 nm, at 300 K": {"pure": 15.3, "with_defects": 14.3}, "with boundaries that limit free paths to 100 nm, at 300 K": {"pure": 27.9, "with_defects": 25.5}, "with boundaries that limit free paths to 1000 nm, at 300 K": {"pure": 42.1, "with_defects": 38.6}}, "below_which_half_of_the_heat_is_carried_by_relaxation_times_at_300_K": {"frequency_THz": {"pure": 4.1}, "free_path_nm": {"pure": 66}}, "mean_scattering_rates_of_phonons_at_300_K_per_ns": {"1.5 THz": {"by_the_defects": 0.091, "by_their_mass_alone": 0.056, "by_their_bonds_alone": 0.033, "in_the_pure_crystal": 13}, "2 THz": {"by_the_defects": 0.26, "by_their_mass_alone": 0.17, "by_their_bonds_alone": 0.084, "in_the_pure_crystal": 22}, "3 THz": {"by_the_defects": 1.2, "by_their_mass_alone": 0.91, "by_their_bonds_alone": 0.33, "in_the_pure_crystal": 49}, "4 THz": {"by_the_defects": 4.9, "by_their_mass_alone": 3.7, "by_their_bonds_alone": 1.3, "in_the_pure_crystal": 82}, "6 THz": {"by_the_defects": 37, "by_their_mass_alone": 28, "by_their_bonds_alone": 19, "in_the_pure_crystal": 220}, "8 THz": {"by_the_defects": 70, "by_their_mass_alone": 54, "by_their_bonds_alone": 22, "in_the_pure_crystal": 270}}}, "lowest_resonance": {"frequency_THz": 6.3}, "the_guest's_neighbours": [{"to": "4 O", "distance_Å": 1.8, "stretching_constant_eV_per_Å2": 5.1}, {"to": "2 O", "distance_Å": 1.85, "stretching_constant_eV_per_Å2": 1.0}], "Ge's_neighbours_in_the_pure_crystal": [{"to": "4 O", "distance_Å": 1.88, "stretching_constant_eV_per_Å2": 8.5}, {"to": "2 O", "distance_Å": 1.91, "stretching_constant_eV_per_Å2": 5.4}], "principal_stiffnesses_against_moving_that_atom_alone_eV_per_Å2": {"Si": [17.8, 25.3, 34.3], "Ge in the pure crystal": [23.2, 25.6, 39.7]}}, "PBEsol": {"mean_conductivity_at_300_K_W_per_m_K": {"pure": 44.9, "1e17 per cm³": 44.9, "1e18 per cm³": 44.8, "1e19 per cm³": 44.5, "1e20 per cm³": 41.4, "1e21 per cm³": 29.2}, "defects_per_cm3_that_lower_it_by": {"a tenth": 1.4e+20, "half": "over 1e21"}, "with_1e20_defects_per_cm3": {"fall_at_300_K_percent": 7.6, "added_thermal_resistivity_at_300_K_m_K_per_kW": 1.8, "conductivity_at_300_K_with_part_of_the_scattering_W_per_m_K": {"the change of mass alone": 42.3, "the change of the bonds alone": 43.3}, "other_conductivities_W_per_m_K": {"across c, at 300 K": {"pure": 37.7, "with_defects": 35.3}, "along c, at 300 K": {"pure": 59.1, "with_defects": 53.6}, "at 200 K": {"pure": 78.8, "with_defects": 69.3}, "at 400 K": {"pure": 31.2, "with_defects": 29.5}, "at 600 K": {"pure": 19.5, "with_defects": 18.8}, "with boundaries that limit free paths to 20 nm, at 300 K": {"pure": 13.9, "with_defects": 13.0}, "with boundaries that limit free paths to 100 nm, at 300 K": {"pure": 25.1, "with_defects": 23.0}, "with boundaries that limit free paths to 1000 nm, at 300 K": {"pure": 37.1, "with_defects": 33.9}}, "below_which_half_of_the_heat_is_carried_by_relaxation_times_at_300_K": {"frequency_THz": {"pure": 4.0}, "free_path_nm": {"pure": 59}}, "mean_scattering_rates_of_phonons_at_300_K_per_ns": {"1.5 THz": {"by_the_defects": 0.13, "by_their_mass_alone": 0.068, "by_their_bonds_alone": 0.057, "in_the_pure_crystal": 17}, "2 THz": {"by_the_defects": 0.36, "by_their_mass_alone": 0.21, "by_their_bonds_alone": 0.13, "in_the_pure_crystal": 29}, "3 THz": {"by_the_defects": 1.6, "by_their_mass_alone": 1.1, "by_their_bonds_alone": 0.46, "in_the_pure_crystal": 55}, "4 THz": {"by_the_defects": 6.8, "by_their_mass_alone": 4.8, "by_their_bonds_alone": 2.0, "in_the_pure_crystal": 94}, "6 THz": {"by_the_defects": 39, "by_their_mass_alone": 28, "by_their_bonds_alone": 20, "in_the_pure_crystal": 220}, "8 THz": {"by_the_defects": 51, "by_their_mass_alone": 36, "by_their_bonds_alone": 16, "in_the_pure_crystal": 240}}}, "lowest_resonance": {"frequency_THz": 5.9}, "the_guest's_neighbours": [{"to": "4 O", "distance_Å": 1.81, "stretching_constant_eV_per_Å2": 5.0}, {"to": "2 O", "distance_Å": 1.85, "stretching_constant_eV_per_Å2": 1.4}], "Ge's_neighbours_in_the_pure_crystal": [{"to": "4 O", "distance_Å": 1.9, "stretching_constant_eV_per_Å2": 8.0}, {"to": "2 O", "distance_Å": 1.93, "stretching_constant_eV_per_Å2": 5.4}], "principal_stiffnesses_against_moving_that_atom_alone_eV_per_Å2": {"Si": [16.4, 23.1, 31.6], "Ge in the pure crystal": [21.4, 23.1, 36.2]}}}, "agreement": "At 300 K, 1e20 of these defects per cm³ lower the mean conductivity by 7.4% in r²SCAN, 7.2% in HSE06 and 7.6% in PBEsol. So the methods roughly agree on the added resistivity, whose largest value is 1.23 times the smallest. Beside that of the Ge that it replaces, the guest's mean stiffness is 15% lower in r²SCAN, 12% lower in HSE06 and 12% lower in PBEsol. In every method the change of mass alone scatters more than that of the bonds. The lowest resonance is at 6.3 THz in r²SCAN, 6.3 THz in HSE06 and 5.9 THz in PBEsol.", "structure": {"host": {"cell_in_Å": {"r²SCAN": {"a": 4.421, "c": 2.888}, "HSE06": {"a": 4.417, "c": 2.879}, "PBEsol": {"a": 4.449, "c": 2.909}}, "sites_in_r²SCAN": [["Ge", "2a", 0.0, 0.0, 0.0], ["O", "4f", 0.3057, 0.3057, 0.0]], "starting_structure": "a measured one from the Crystallography Open Database"}, "the_guest's_place_in_r²SCAN_as_fractions_of_the_cell": [0.0, 0.0, 0.0], "nearby_atoms_in_r²SCAN_in_Å_from_the_guest_with_x_along_a_and_y_in_the_plane_of_a_and_b": [["Si", 0.0, 0.0, 0.0], ["O", 0.83, -0.83, 1.36], ["O", -0.83, 0.83, 1.36], ["O", 0.83, -0.83, -1.36], ["O", -0.83, 0.83, -1.36], ["O", 1.31, 1.31, 0.0], ["O", -1.31, -1.31, 0.0], ["Ge", 0.0, 0.0, 2.85], ["Ge", 0.0, 0.0, -2.85]]}, "notes": {"on all the methods": ["These values are for this defect alone, spread at random, with no clusters or precipitates. The higher concentrations may be far more than the crystal can dissolve.", "Spin–orbit coupling is left out.", "In r²SCAN, the added resistivity at 1e20 per cm³ changes by 1.3% without the finest mesh of wavevectors, by relaxation times, and by 1.1% if the second neighbours' own force constants come from the strain alone.", "The pure crystal's own force constants and scattering rates were calculated once beforehand, in 280 core-hours, which the runs below leave out."]}, "run_times": ["r²SCAN relaxation in VASP (72 atoms): 198 s on 16 vCPUs (Intel Xeon).", "r²SCAN force constants in VASP (72 atoms): 891 s on 16 vCPUs (Intel Xeon).", "the change in the force constants, and the supercell's stability, 4 runs: 1 to 3 s each on 4 vCPUs (AMD EPYC, Intel Xeon).", "r²SCAN relaxation in VASP (192 atoms): 533 s on 32 vCPUs (Intel Xeon).", "r²SCAN force constants in VASP, 3 runs (192 atoms): 874 to 1,358 s each on 32 vCPUs (AMD EPYC, Intel Xeon).", "the T-matrix, and the Boltzmann equation in phono3py, 3 runs: 216 to 223 s each on 16 vCPUs (Intel Xeon).", "the scattering's phase shifts, for any resonances, 3 runs: 79 to 127 s each on 16 vCPUs (AMD EPYC).", "HSE06 relaxation in VASP (72 atoms): 469 s on 16 vCPUs (AMD EPYC).", "HSE06 force constants in VASP (72 atoms): 3,005 s on 16 vCPUs (Intel Xeon).", "PBEsol relaxation in VASP (72 atoms): 79 s on 16 vCPUs (Intel Xeon).", "PBEsol force constants in VASP (72 atoms): 403 s on 16 vCPUs (AMD EPYC)."]}